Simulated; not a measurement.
{"step": "SiFCH3* → SiCH3* + F*", "face": "CoSi(100)", "about": "Part of a network of reactions for the thermal atomic layer deposition of CoSi on itself. The slab was cut from the crystal at rev-vdW-DF2's lattice (a = 4.419 Å), and is 7.5 Å thick, with its lowest 50% of atoms held and Co and Si outermost. In rev-vdW-DF2 it had the lowest surface energy, by only 1 to 3%, of 29 endings of 6 low-index faces that aren't polar, each in its smallest cell, at chemical potentials midway between those of the film's equilibria with its two neighbouring solids. In rev-vdW-DF2's tests of this slab with Cl, CO and an adatom, a finer k-mesh than the energies' moved an energy of adsorption by up to 0.008 eV (0.5%), a wider cell (where the site was the same) by 0.005 eV (0.3%), and more held layers by 0.01 eV (0.7%), where the percentages are of those energies' mean size. The clean slab has no moment in rev-vdW-DF2, but r²SCAN+rVV10 has a magnetic state that is 20 meV an atom lower, which isn't used.", "method": "Plane-wave PAW DFT in our DFT code. rev-vdW-DF2 made the structures and vibrations, from starts that learned potentials proposed, and r²SCAN+rVV10, optB88-vdW and RPBE are single points on those structures. optB88-vdW is close kin to rev-vdW-DF2, so their agreement shows little, and RPBE has no dispersion, so it binds large fragments too weakly. A star marks what is adsorbed. Each fragment is alone in its cell on a clean face, where a film that grows is crowded and rough. Energies are electronic, with no zero-point energy unless they say so. The slab is Co48Si48, with its lowest 48 atoms held, in a cell of 1.17 nm² by 25 Å, with a dipole correction. Its k-mesh is 2×2 shifted for structures and 3×3 for energies, which are extrapolated from a Gaussian smearing of 0.2 eV. Each energy had a search for lower electronic states. rev-vdW-DF2's also tested for a magnet, and the other methods have spin only where it found one. Wavenumbers are with the slab held still, so by the reduced mass the stretch of a bond to one of its atoms is too low, by up to about half where that atom is much the lighter. Reactants and products are each at their lowest found, and apart, from runs that aren't among those timed here. Atoms count as bonded within 1.22 times the sum of their covalent radii plus 0.1 Å, and hollows of different stacking aren't told apart.", "search": "The learned potential PET-MAD began 18 scans and 40 guesses with the bonds half made, and refined the lowest, which it also tried at 24 other places. Another learned potential climbed from 32 copies of the lowest tops. DFT tried 4 of the lowest paths, and a lower one may exist. Moves between sites and conformers are taken to be faster than the step. One calculator jumped between all these structures, which is the likely cause of any warning on its trajectory's energy.", "known_errors": ["Against 15 barriers of small molecules on Ru, Rh, Ir and NiAl, derived from measurements (three are those of functionals that match molecular beams, one of them RPBE), the mean absolute error was 0.41 eV (46% of the mean size) in rev-vdW-DF2, 0.50 (55%) in r²SCAN+rVV10, 0.35 (39%) in optB88-vdW and 0.16 (18%) in RPBE. On average rev-vdW-DF2 put the 7 from the gas 0.56 eV (77%) too low, the 5 splittings on the surface 0.29 eV (31%) too low and the 3 recombinations 0.28 eV (22%) too high. In rev-vdW-DF2, 29 differences between them of over 0.2 eV (0.87 on average) were 58% off, and 86% had the right sign. So rev-vdW-DF2 missed our pass mark (0.2 eV and 25%, with differences under 50% off and 85% right in sign). RPBE met it. Trends between faces are barely tested. No measured case had a halogen, a precursor or a large ligand, or was on Mo or a silicide.", "A random 162 steps were searched again on PET-MAD alone, about three times as hard and from another seed. In rev-vdW-DF2 its top was over 0.1 eV lower (about 14% of a typical barrier) in 24, and that much higher in 11. Only 10 of the lower ones were converged saddles that lead to the products, and those were at most 0.5 eV lower.", "As a test of the program alone, VASP made r²SCAN+rVV10 single points on the same structures for 1099 steps of smaller fragments without spin. Its barriers differed from our DFT code's by a mean 0.004 eV (0.6% of their mean size), and by at most 0.03."], "outcome": "The top is a saddle that was converged on DFT's forces, with a negative curvature along its mode. DFT relaxations from its two sides gave the structures before and after it. Those could stop at 0.05 eV/Å, so either may be a shelf and no true minimum.", "top_above_the_reactants_eV": {"rev-vdW-DF2": 0.47, "r²SCAN+rVV10": 0.38, "optB88-vdW": 0.57, "RPBE": 0.62, "range": "0.24 eV, 47% of their mean size (0.19 eV without RPBE)"}, "reaction_energy_eV": {"rev-vdW-DF2": 0.27, "r²SCAN+rVV10": 0.14, "optB88-vdW": 0.36, "RPBE": 0.33, "range": "0.22 eV, 80% of their mean size (0.22 eV without RPBE)", "signs": "agree"}, "rates": {"about": "By transition-state theory, at kT/h over the highest in free energy of the top and the two sides, with no tunnelling, diffusion or count of equivalent paths. Where two fragments meet, a constant is per site, and is to be multiplied by both coverages. The adsorbate's atoms vibrate harmonically on a rigid slab, with imaginary modes and those under 50 cm⁻¹ raised to that, which understates the entropy of what is loosely bound.", "°C": [200, 300, 400], "forward": {"rev-vdW-DF2_zero_point_change_to_the_top_eV": -0.01, "rev-vdW-DF2_prefactor_over_the_top_at_300_°C_per_s": "3.1e+11", "log10_rate_constant_per_s": {"rev-vdW-DF2": [6.6, 7.5, 8.1], "r²SCAN+rVV10": [7.6, 8.3, 8.8], "optB88-vdW": [5.6, 6.6, 7.3], "RPBE": [5.0, 6.2, 7.0], "range": [2.6, 2.1, 1.8], "range_without_RPBE": [2.0, 1.7, 1.5]}}, "backward": {"rev-vdW-DF2_zero_point_change_to_the_top_eV": 0.0, "rev-vdW-DF2_prefactor_over_the_top_at_300_°C_per_s": "1.4e+12", "log10_rate_constant_per_s": {"rev-vdW-DF2": [10.1, 10.5, 10.7], "r²SCAN+rVV10": [9.7, 10.1, 10.4], "optB88-vdW": [10.0, 10.4, 10.7], "RPBE": [9.2, 9.7, 10.1], "range": [0.9, 0.8, 0.6], "range_without_RPBE": [0.4, 0.4, 0.3]}}}, "in_rev-vdW-DF2": {"apart": {"SiFCH3*": "Si to 1 Co and 1 Si", "SiCH3*": "Si to 2 Co and 2 Si", "F*": "F to 1 Si"}, "along_the_path": {"before": {"eV_against_the_top_on_the_structures_mesh": -0.37, "parting_Si5–F6_Å": 1.65, "bonded": "Si to 2 Co and 2 Si"}, "top": {"eV_against_the_top_on_the_structures_mesh": 0.0, "parting_Si5–F6_Å": 2.09, "bonded": "Si to 2 Co and 2 Si; F to 1 Si"}, "after": {"eV_against_the_top_on_the_structures_mesh": -0.19, "parting_Si5–F6_Å": 3.48, "bonded": "Si to 3 Co and 2 Si; F to 1 Si"}}, "at_the_top": {"bonds_to_the_slab_Å": {"Si5–Co(s)": [2.15, 2.29], "Si5–Si(s)": [2.5, 2.72], "F6–Si(s)": [1.8]}, "own_bonds_Å": {"C1–H2": 1.1, "C1–H3": 1.1, "C1–H4": 1.1, "C1–Si5": 1.87, "Si5–F6": 2.09}, "bader_charge_e": -0.17, "bader_charges_e": {"C1": -0.73, "H2": 0.04, "H3": 0.04, "H4": 0.04, "Si5": 1.3, "F6": -0.88}, "work_function_eV": {"clean": 4.79, "with_it": 4.47}, "d_band_centre_of_the_bonded_atoms_when_clean_eV": -1.2, "largest_move_of_a_slab_atom_Å": 0.16, "wavenumbers_cm-1": "90i 96 121 145 154 200 220 299 428 711 748 758 1216 1387 1392 2943 3032 3035", "structure_Å": "C1 0.00 0.00 3.02; H2 -0.29 -0.73 3.79; H3 -0.55 0.94 3.19; H4 1.08 0.20 3.10; Si5 -0.38 -0.71 1.34; F6 -2.36 -1.20 1.82; Co(s) -0.80 0.18 -0.73; Si(s) 1.43 -0.73 -0.68; Si(s) -2.41 -1.39 0.03; Co(s) -0.07 -2.31 -0.07"}}, "run_times": ["a search for a fragment's poses with the learned potential PET-MAD (102 atoms): 422 s on 16 vCPUs (AMD EPYC).", "a search for a step's saddles with the learned potential PET-MAD (102 atoms): 425 s on 16 vCPUs (AMD EPYC).", "rev-vdW-DF2 search for a saddle and its ends in our DFT code, with the learned potential PET-MAD choosing the steps, 2 runs (102 atoms): 305 to 572 s each on 16 vCPUs (AMD EPYC).", "rev-vdW-DF2 relaxation of a slab in our DFT code (96 atoms): 26 s on 16 vCPUs (AMD EPYC).", "rev-vdW-DF2 single point on a slab in our DFT code, with a search for lower electronic states, 3 runs (96 to 102 atoms): 18 to 466 s each on 16 vCPUs (AMD EPYC).", "r²SCAN+rVV10 single point on a slab in our DFT code, with a search for lower electronic states, 2 runs (96 to 102 atoms): 133 to 173 s each on 16 vCPUs (AMD EPYC).", "optB88-vdW single point on a slab in our DFT code, with a search for lower electronic states, 2 runs (96 to 102 atoms): 42 to 49 s each on 16 vCPUs (AMD EPYC).", "RPBE single point on a slab in our DFT code, with a search for lower electronic states, 2 runs (96 to 102 atoms): 36 to 45 s each on 16 vCPUs (AMD EPYC).", "searches for saddles and their ends with a learned potential, and not DFT (102 atoms): 26 s on one shared H100.", "rev-vdW-DF2 force constants of an adsorbate by finite differences in our DFT code (102 atoms): 568 s on 16 vCPUs (AMD EPYC)."]}